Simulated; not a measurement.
{"property": "energy of a planar fault", "host": "CdS", "host_structure": "wurtzite", "fault": "inversion domain boundary of the type IDB* on (1 0 -1 0)", "condition": "+2% of biaxial strain", "series": ["The inversion domain boundary of the type IDB* on (1 0 -1 0) in wurtzite CdS, by biaxial strain"], "definition": "The energy is the excess over the perfect crystal, for each unit of the fault's area. The two elements change places across the boundary, and one side is shifted by c/2, so that as built no like atoms bond. The strain lies in the fault's plane, and the crystal is free along the normal.", "method": "r²SCAN, with plane waves and PAW, in a periodic cell of 64 atoms with no vacuum, and two boundaries in its 57 Å. Its structure was searched for in the unstrained neutral crystal. The learned potential PET-MAD relaxed 4 shaken starts, and 4 in cells doubled in the plane. r²SCAN relaxed the ideal structure, the potential's lowest and a shake of the best, with the atoms and the cell's third vector free. No atom was added or removed. The best was then shaken and relaxed again with the biaxial strain, so a quite different form that this favours would be missed. The plane waves faded out smoothly about a cutoff of 390 eV, with Gaussian smearing of 0.01 eV, and energies are taken to zero width. It was relaxed on 6×4×1 k-points, and its energy is on 11×7×1. The DFT code's search for lower electronic states ran on each final structure, and included magnetic ones. HSE06, PBEsol and LDA repeated it as single points on r²SCAN's structures, at 300, 300 and 300 eV. The structures were scaled by 0.991 for PBEsol and 0.979 for LDA, which brings the pure host to that functional's own volume. HSE06 took the coarser mesh, and its energies add r²SCAN's change from that to the finer one. TASK gave band edges alone. There is no spin–orbit coupling, and no vibration or temperature. Neighbours are listed out to 3.10 Å, or to 1.22 times the nearest one's distance if that is more.", "known_errors": "Boundaries of this sort haven't been checked against measurements. Cells half as long again moved 14 faults' energies by 1.2 mJ/m² (0.5%) on average, and at most by 9 (2.5%). A search with about three times the starts changed none of 19 boundaries drawn at random. The effect of strain or of carriers hasn't been checked against measurements.", "fault_energy_mJ_per_m2": {"r2SCAN": 82.2, "HSE06": 70.7, "PBEsol": 81.3, "LDA": 99.0}, "agreement": "The methods agree on the sign. They span 28.3, or 34% of their mean size.", "band_edges": {"about": "These are one-electron levels of the repeated cell, with no exciton. Each shift is from the perfect crystal's edge, aligned by the atoms' potentials midway between faults, and a narrowing over the gap means that the bands overlap. r²SCAN looked for the edges at the crystal's valleys and along lines of the plane's zone, and the other functionals took its best k-points, which are in the cell's first two reciprocal vectors. A share is a level's within 4 Å of a fault's middle, where 25% of the atoms lie. A level that the fault binds weakly or repels depends on the faults' spacing. A shift away from the gap comes from the repetition, and a lone fault has none. Against 12 measured falls of an exciton's energy at stacking faults, HSE06's narrowing had a median error of 23% (0.03 eV). It was within 15% for six of seven faults in 4H-SiC and 78% too large for the (4,1) fault, and 31 to 52% too small in GaN, ZnO and GaAs. Other boundaries' levels weren't checked. Cells half as long again moved five narrowings by 0.02 eV (14%) on average, and more than doubled 3C-SiC's, which is polar.", "HSE06": {"perfect_gap_eV": 2.032, "narrowing_eV": -0.022, "last_filled_level": {"shift_eV": 0.001, "share_near_a_fault": 0.28, "k_in_the_plane": [0.0, 0.0]}, "first_empty_level": {"shift_eV": 0.023, "share_near_a_fault": 0.22, "k_in_the_plane": [0.0, 0.0]}}, "r2SCAN": {"perfect_gap_eV": 1.482, "narrowing_eV": -0.023, "last_filled_level": {"shift_eV": -0.001, "share_near_a_fault": 0.28, "k_in_the_plane": [0.0, 0.0]}, "first_empty_level": {"shift_eV": 0.022, "share_near_a_fault": 0.22, "k_in_the_plane": [0.0, 0.0]}}, "TASK": {"perfect_gap_eV": 2.602, "narrowing_eV": -0.024, "last_filled_level": {"shift_eV": 0.003, "share_near_a_fault": 0.29, "k_in_the_plane": [0.0, 0.0]}, "first_empty_level": {"shift_eV": 0.027, "share_near_a_fault": 0.2, "k_in_the_plane": [0.0, 0.0]}}, "agreement_on_the_narrowing": "The methods agree on the sign. They span 0.002, or 9% of their mean size."}, "at_the_fault_r2SCAN": {"energy_for_each_cell_of_the_plane_meV": 150.4, "area_of_that_cell_ang2": 29.31, "on_the_coarser_mesh_mJ_per_m2": 82.3, "expansion_along_the_normal_ang": 0.088, "nearest_inequivalent_atoms": [{"element": "S", "height_ang": -4.79, "neighbours_ang": "3 Cd at 2.560, 1 Cd at 2.565", "bader_charge_e": -0.95}, {"element": "Cd", "height_ang": -4.75, "neighbours_ang": "3 S at 2.560, 1 S at 2.565", "bader_charge_e": 0.95}, {"element": "Cd", "height_ang": -2.38, "neighbours_ang": "2 S at 2.539, 2 S at 2.562", "bader_charge_e": 0.95}, {"element": "S", "height_ang": -2.36, "neighbours_ang": "2 Cd at 2.540, 1 Cd at 2.559, 1 Cd at 2.564", "bader_charge_e": -0.94}, {"element": "Cd", "height_ang": -1.28, "neighbours_ang": "2 S at 2.540, 1 S at 2.565, 1 S at 2.596", "bader_charge_e": 0.95}, {"element": "S", "height_ang": -1.28, "neighbours_ang": "2 Cd at 2.539, 1 Cd at 2.565, 1 Cd at 2.596", "bader_charge_e": -0.96}]}, "perfect_crystal_r2SCAN": {"space_group": "P6_3mc (186)", "unstrained_cell_to_which_the_indices_refer": {"a_ang": 4.164, "b_ang": 4.164, "c_ang": 6.765, "alpha": 90.0, "beta": 90.0, "gamma": 120.0}, "bulk_modulus_at_fixed_shape_and_sites_GPa": 60, "unstrained_gap_eV": 1.64, "stress_xx_yy_zz_GPa_tension_positive": [1.4, 1.8, 0.0], "atoms": [{"element": "Cd", "neighbours_ang": "1 S at 2.553, 2 S at 2.561, 1 S at 2.570", "bader_charge_e": 0.95}, {"element": "S", "neighbours_ang": "1 Cd at 2.553, 2 Cd at 2.561, 1 Cd at 2.570", "bader_charge_e": -0.95}]}, "structure_r2SCAN": {"space_group": "Pbam (55)", "cell_ang": [[4.247, 0.0, 0.0], [0.0, 6.9, 0.0], [0.0, 0.0, 56.57]], "atoms_ang": ["Cd -0.001 -0.075 1.091", "S -0.001 4.256 1.136", "Cd 2.123 3.375 2.264", "S 2.123 0.806 2.219", "Cd 2.123 -0.075 4.616", "S 2.123 4.256 4.660", "Cd -0.001 3.374 5.787", "S -0.001 0.806 5.745", "Cd -0.001 -0.073 8.143", "S -0.001 4.257 8.184", "Cd 2.123 3.369 9.303", "S 2.123 0.804 9.272", "Cd 2.123 -0.068 11.680", "S 2.123 4.268 11.699", "Cd -0.001 3.383 12.775", "S -0.001 0.787 12.779", "S -0.001 3.519 15.336", "Cd -0.001 0.923 15.340", "S 2.123 0.038 16.416", "Cd 2.123 4.374 16.435", "S 2.123 3.502 18.843", "Cd 2.123 0.937 18.812", "S -0.001 0.049 19.931", "Cd -0.001 4.379 19.972", "S -0.001 3.500 22.370", "Cd -0.001 0.932 22.327", "S 2.123 0.050 23.455", "Cd 2.123 4.381 23.499", "S 2.123 3.500 25.895", "Cd 2.123 0.931 25.851", "S -0.001 0.050 26.979", "Cd -0.001 4.381 27.024", "S -0.001 3.500 29.420", "Cd -0.001 0.931 29.375", "S 2.123 0.050 30.504", "Cd 2.123 4.381 30.549", "S 2.123 3.500 32.945", "Cd 2.123 0.930 32.901", "S -0.001 0.050 34.030", "Cd -0.001 4.382 34.072", "S -0.001 3.499 36.468", "Cd -0.001 0.928 36.428", "S 2.123 0.052 37.557", "Cd 2.123 4.388 37.588", "S 2.123 3.488 39.984", "Cd 2.123 0.924 39.965", "S -0.001 0.069 41.063", "Cd -0.001 4.373 41.060", "Cd -0.001 -0.067 43.625", "S -0.001 4.237 43.621", "Cd 2.123 3.382 44.720", "S 2.123 0.818 44.701", "Cd 2.123 -0.082 47.097", "S 2.123 4.254 47.127", "Cd -0.001 3.378 48.257", "S -0.001 0.807 48.216", "Cd -0.001 -0.076 50.612", "S -0.001 4.256 50.655", "Cd 2.123 3.376 51.784", "S 2.123 0.806 51.740", "Cd 2.123 -0.075 54.136", "S 2.123 4.256 54.180", "Cd -0.001 3.375 55.309", "S -0.001 0.806 55.264"]}, "run_times": ["r²SCAN relaxation of the perfect crystal, in the DFT code (4 atoms): 13 s on 8 vCPUs (AMD EPYC).", "a search of a boundary's structures on the learned potential PET-MAD (64 atoms): 41 s on 16 vCPUs (AMD EPYC).", "r²SCAN relaxation of a fault, with single points of it and of the perfect crystal, in the DFT code (64 atoms): 1,044 s on 16 vCPUs (AMD EPYC).", "r²SCAN relaxation of a fault under its strain or carriers, with single points of it and of the perfect crystal, in the DFT code (64 atoms): 519 s on 16 vCPUs (AMD EPYC).", "HSE06 single points on r²SCAN's structures, in the DFT code (64 atoms): 1,107 s on 16 vCPUs (AMD EPYC).", "PBEsol search for the perfect crystal's volume, in the DFT code (4 atoms): 5 s on 8 vCPUs (AMD EPYC).", "PBEsol single points on r²SCAN's structures, in the DFT code (64 atoms): 80 s on 16 vCPUs (AMD EPYC).", "LDA search for the perfect crystal's volume, in the DFT code (4 atoms): 4 s on 8 vCPUs (AMD EPYC).", "LDA single points on r²SCAN's structures, in the DFT code (64 atoms): 195 s on 16 vCPUs (Intel Xeon).", "TASK single points on r²SCAN's structures, in the DFT code (64 atoms): 452 s on 16 vCPUs (AMD EPYC)."]}